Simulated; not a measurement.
{"formula": "Fe3Ga4", "space_group": "C2/m", "property": "magnetic moments under pressure", "method": {"name": "r²SCAN, from cells of slightly less and more volume with the shape and atoms relaxed, at 0 K", "program": "dft", "known_error": "In our tests of r²SCAN on three strongly magnetic metals, the net moment's fall with pressure was within 12% of the measured one in two of them, but three times too small in YFe₂, and in 29 crystals whose d ln m/d ln V was 1 or more, another meta-GGA found no magnetic order in half, and typically differed by a factor of two in the rest."}, "notes": ["The remaining notes are on the crystal's structure and ground state.", "r²SCAN can give a metal moments that are too large, or that the real one lacks, and can choose the wrong order."], "values": {"log_moment_slope_with_log_volume": 0.9, "hydrostatic_bulk_modulus_GPa": 124}, "structure": {"cell": {"a": 10.076, "b": 7.623, "c": 7.807, "beta": 106.39}, "sites": [["Fe", "2a", 0, 0, 0], ["Fe", "4i", 0.2213, 0, 0.6398], ["Fe", "4i", 0.4914, 0, 0.3056], ["Fe", "8j", 0.136, 0.2018, 0.8474], ["Ga", "4i", 0.0406, 0, 0.3477], ["Ga", "4i", 0.2665, 0, 0.081], ["Ga", "8j", 0.1086, 0.2965, 0.1513], ["Ga", "8j", 0.1467, 0.3159, 0.5466]], "relaxed_in": "r²SCAN", "starting_structure": "a measured one from the Crystallography Open Database"}, "ground_state": {"method": "r²SCAN", "program": "dft", "energy_above_hull_meV_per_atom": 0, "magnetic_order": "antiferromagnetic"}, "notes_on_the_results": {"notes": ["With 2% less and more volume (steps of 0.02 in ln V), and the shape and atoms relaxed, in the same magnetic order, the pressure changes by +2.62 and −2.36 GPa, which is a bulk modulus of 124 GPa. Each 1% of volume changes a by 0.28%, b by 0.34% and c by 0.38%, and the angles too.", "The integral of the spin density's size, which is 1.16 μB per atom, changes by −1.80% when squeezed and by +1.81% when stretched, so d ln m/d ln V is 0.90."]}, "run_times": {"this_property": ["r²SCAN relaxation in a fixed cell, 7 runs (42 atoms, 180 k-points, spin-polarised): from 1.7 min (2 steps) to 3.8 min (5 steps) on 16 vCPUs (AMD EPYC), summing to 18 min."]}}